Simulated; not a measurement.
{"formula": "YScIn", "space_group": "P6_3/mmc", "property": "orbital make-up of the electronic states", "method": {"name": "r²SCAN, with Löwdin's projections of the states", "program": "our DFT code", "known_error": "In our tests on 61 crystals, our DFT code and VASP agreed within 0.05 eV on a centre and 1 point on a share nine times in ten, but another choice of orbitals often changes a share by 10 to 60% of itself, and typically moves a centre by 0.1 eV, or by 0.3 for an early metal's d and 0.7 for a metal's p."}, "notes": ["Our DFT code projects the states on free atoms' orbitals, made orthogonal by Löwdin's method, and our own script averages over energy, so counts and shares are approximate.", "A shell's centre is the mean energy of the middle 80% of its filled states, over all its element's atoms, and its marks are the means around their 10% and 90% points. Its count includes its share of the bonds, so a formally empty shell has one too.", "Energies are from the Fermi level, and states are counted down to −17 eV. A shell may have gaps between its marks, so its centre is a mean and needn't be a level. Weight in a distant band can pull a mark far out, and the centre too.", "Densities of states are of both spins, and are converged to about 5%, except beside narrow peaks and in dips. Those at the Fermi level are averaged over about 0.1 eV, so beside a steep edge they take in its tail.", "The rest of the states lies in shells that aren't named, such as most elements' outer s, or in no orbital, as between the atoms. Most metals' empty p shells aren't projected on, so their neighbours' counts and shares take in part of that weight.", "The d shells of Y and Sc are wide enough to take in part of the neighbours' states, so their weight in the filled states and at the Fermi level can be too high.", "These states are calculated without spin–orbit coupling, which would split In 5p."], "caution": "The crystal's structure or ground state is in some doubt; see the notes after the results.", "values": {"filled_shells": {"Y 4d": {"electrons_per_atom": 2.1, "centre_eV": -1.44, "lower_mark_eV": -4.5, "upper_mark_eV": -0.2}, "Sc 3d": {"electrons_per_atom": 1.7, "centre_eV": -1.19, "lower_mark_eV": -3.8, "upper_mark_eV": -0.2}, "In 5s": {"electrons_per_atom": 1.2, "centre_eV": -5.78, "lower_mark_eV": -6.6, "upper_mark_eV": -3.9}, "In 5p": {"electrons_per_atom": 2.8, "centre_eV": -1.72, "lower_mark_eV": -3.3, "upper_mark_eV": -0.7}}, "states_at_the_fermi_level_per_eV_per_atom": 0.93, "mean_states_per_eV_per_atom_in_ranges_from_the_fermi_level": {"−1.5 to 0 eV": 0.88, "−0.3 to 0 eV": 0.73, "0 to 0.3 eV": 0.86, "0 to 1.5 eV": 1.0}, "shares_at_the_fermi_level_percent": {"Sc 3d": 48, "Y 4d": 39, "In 5p": 7, "the rest": 5}, "states_at_the_fermi_level_per_eV_per_atom_of_its_element": {"Y 4d": 1.1, "Sc 3d": 1.33, "In 5s": 0.007, "In 5p": 0.2}}, "structure": {"cell": {"a": 5.158, "c": 6.71}, "sites": [["Y", "2a", 0, 0, 0], ["Sc", "2c", "1/3", "2/3", 0.25], ["In", "2d", "1/3", "2/3", 0.75]], "relaxed_in": "r²SCAN", "starting_structure": "a calculated one from the Alexandria database"}, "ground_state": {"method": "r²SCAN", "program": "our DFT code", "energy_above_hull_meV_per_atom": 18, "magnetic_order": "ferromagnetic"}, "notes_on_the_results": {"notes": ["Within 1.5 eV of the Fermi level the density of states, per eV and atom and averaged over about 0.1 eV, is highest (1.70) at the upper end of that range. Within 1.5 eV of the Fermi level it is lowest (0.51) at −0.35 eV.", "The remaining notes are on the crystal's structure and ground state.", "DFT often gives a metal weak moments that the real one lacks, so this one's may not be real."]}, "run_times": {"this_property": ["Our DFT code, r²SCAN single point with density of states (6 atoms, 384 k-points, 2,250-point k-mesh for the density of states, spin-polarised): 21 s on 16 vCPUs (AMD EPYC)."]}}